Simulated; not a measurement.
{"formula": "Ba2FeWO6", "space_group": "R-3m", "property": "vacancy", "of": {"defect": "Ba vacancy", "site": ["Ba", "6c", 0, 0, 0.1287], "charge": 0}, "method": {"name": "r²SCAN+U (U = 2.5 eV on Fe and 3 eV on W) supercell, relaxed in a fixed cell", "program": "dft", "known_error": ""}, "notes": ["It is in an antiferromagnetic supercell of 80 atoms that repeats every 11.6 Å.", "In the compound the chemical potential of Ba is at most its element's, and wherever it is lower, the vacancy costs less by as much.", "Only the neutral defect was calculated, though in a crystal with a gap a charged one may cost less.", "An element's sites are numbered in the order in which the structure lists them.", "The values leave out spin–orbit coupling.", "The remaining notes are on the crystal's structure and ground state.", "In our tests on oxides, the gap in r²SCAN with a U missed measured ones by 0.5 eV on average, and was about as often too wide as too narrow.", "r²SCAN+U can choose the wrong magnetic order, or give one to a crystal that really has none."], "caution": "Some of these results are doubtful; see the notes after them.", "structure": {"cell": {"a": 5.86, "c": 28.261}, "sites": [["Ba", "6c", 0, 0, 0.1287], ["Ba", "6c", 0, 0, 0.283], ["Fe", "6c", 0, 0, 0.4063], ["W", "3a", 0, 0, 0], ["W", "3b", 0, 0, 0.5], ["O", "18h", 0.1555, 0.8445, 0.0389], ["O", "18h", 0.1554, 0.8446, 0.4602]], "relaxed_in": "r²SCAN+U (U = 2.5 eV on Fe and 3 eV on W)", "starting_structure": "a calculated one from the Alexandria database"}, "values": {"formation_energy_with_its_atom_put_in_its_element_eV": 5.49, "element_as": "bcc Ba (space group Im-3m)", "change_of_net_moment_muB": 0.0}, "ground_state": {"method": "r²SCAN+U", "program": "dft", "energy_above_hull_meV_per_atom": 41, "magnetic_order": "antiferromagnetic"}, "notes_on_the_results": {"notes": ["Those differ slightly, which adds to the error of any difference between the runs, and can by itself fail a check.", "Of the sites that DFT relaxed, the cheapest is Ba1.", "Relaxing moves the nearest atoms: 12 O by 0.09 Å outwards on average.", "The crystal's gap in r²SCAN+U is 1.91 eV, and the vacancy leaves 6.0 empty states in it, about 1.3 eV above the valence band.", "If Ba's charge in the crystal is +2, as was assumed, its vacancy leaves two holes. A U can hold them on single atoms, so relaxations were started with them on chosen atoms, and with none chosen. In the lowest, they go mainly to 2 Fe at 5.0 Å from the empty site. The moment within those atoms' spheres is 3.9 μB, against 3.5 in the crystal. Of the four starts, two ended in that state. The start on 2 Fe at 3.7 Å ended with them on 2 Fe at 3.7 Å, 0.37 eV higher. The start on 1 Fe at 3.7 Å and 1 Fe at 5.0 Å ended with them on 1 Fe at 3.7 Å and 1 Fe at 5.0 Å, 0.15 eV higher, and with a net moment of 2.0 μB in the cell against the lowest's 0.0. No start put a lone hole on a single anion. Other placements may be lower.", "A learned potential (PET-OMat) gave DFT its first guesses, and found no other low minimum by pushing the atoms around this vacancy. Two further starting structures for DFT, on one of the sites, had a new bond between two of the vacancy's anions. Those gave no clearly lower form. Also relaxed: Ba2, 0.07 eV higher (its largest move is Fe's 0.18 Å); Ba1 from a starting structure with bonded anions, 0.15 eV higher (its largest move is Ba's 0.14 Å); Ba1 from a starting structure with bonded anions, 0.31 eV higher (its largest move is Ba's 0.14 Å).", "The remaining notes are on the crystal's structure and ground state.", "The crystal lies 41 meV per atom above another structure of this formula, one from the Materials Project in space group C2/c."]}, "run_times": {"this_property": ["The learned potential PET-OMat, relaxations of a supercell with a vacancy (79 atoms, 2 defect positions): 93 s on 16 vCPUs (Intel Xeon).", "r²SCAN+U relaxation in a fixed cell, 14 runs (9 k-points, spin-polarised): from 2.6 min (79 atoms, 12 steps) to 20 min (79 atoms, 14 steps) on 16 vCPUs, summing to 1.9 h.", "r²SCAN+U single point, 5 runs (spin-polarised): from 35 s (40 atoms, 32 k-points) to 3.0 min (80 atoms, 16 k-points) on 16 vCPUs (Intel Xeon), summing to 8.1 min.", "r²SCAN+U relaxation in a fixed cell, 2 runs (79 atoms, 9 k-points, spin-polarised): 41 min (11 steps) and 74 min (17 steps) on 16 vCPUs (Intel Xeon).", "Together these used 63 vCPU-hours.", "Its runs, timed or not, include those on the perfect crystal, but not any shared ones behind its element's energy."]}}